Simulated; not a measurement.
{"formula": "C3F4", "space_group": "Pbcn", "property": "band gap", "method": {"name": "HSE06, without phonons or spin–orbit coupling, but for the values that name the coupling", "program": "dft", "known_error": "In our tests on crystals of molecules or rare-gas atoms, HSE06's gap was 2 to 4.6 eV narrower than our G₀W₀'s and 3.8 narrower than one measured band gap, though 0.3 above one edge of absorption."}, "notes": ["Coordinates of k are in the reciprocal axes of the conventional cell.", "The remaining notes are on the crystal's structure and ground state.", "A real form can lie above another if it is made at high pressure or temperature. DFT can also misrank two forms, as r²SCAN puts rutile above anatase, and hcp Co above bcc."], "values": {"band_gap_eV": 6.65, "gap_type": "indirect", "valence_top_at": "zone-boundary point k = (0, 0.5, 0)", "conduction_bottom_at": "Γ", "least_direct_gap_eV": 6.75, "least_direct_gap_at": "Γ", "band_gap_with_spin_orbit_eV": 6.65}, "structure": {"cell": {"a": 7.969, "b": 4.954, "c": 8.04}, "sites": [["C", "4c", 0, 0.0842, 0.25], ["C", "8d", 0.0579, 0.346, 0.1927], ["F", "8d", 0.0953, 0.086, 0.8455], ["F", "8d", 0.1574, 0.4776, 0.0929]], "relaxed_in": "r²SCAN+rVV10", "starting_structure": "a measured one from the Crystallography Open Database"}, "ground_state": {"method": "r²SCAN+rVV10", "program": "dft", "energy_above_hull_meV_per_atom": 649, "band_gap_eV": 5.48, "magnetic_order": "none"}, "notes_on_the_results": {"notes": ["Spin–orbit coupling doesn't change the gap in r²SCAN on this structure, and so is taken not to change HSE06's.", "The remaining notes are on the crystal's structure and ground state.", "Its volume ends 10% smaller than in the measured structure from which it began. The calculation leaves out thermal and zero-point expansion.", "Another structure of this formula, a measured one (COD 7150448) in space group P2_1/c, made of separate C₆F₈ molecules, lies 299 meV per atom below the crystal."]}, "run_times": {"this_property": ["HSE06 single point (28 atoms, 16 k-points): 14 s on 16 vCPUs (AMD EPYC).", "r²SCAN single point (28 atoms, 45 k-points): 9 s on 4 vCPUs (AMD EPYC).", "r²SCAN single point (28 atoms, 128 k-points): 8 s on 16 vCPUs (AMD EPYC).", "r²SCAN single point with band energies, 2 runs (28 atoms, 45 k-points): 7 s (bands at 15 k-points) and 11 s (bands at 55 k-points) on 16 vCPUs (AMD EPYC).", "r²SCAN single point with band energies (28 atoms, 45 k-points, bands at 7 k-points): 9 s on 4 vCPUs (AMD EPYC).", "r²SCAN+SOC single point with band energies (28 atoms, 45 k-points, with a search for the band edges over many further k-points): 11 s on 16 vCPUs (AMD EPYC).", "Together these used 15 vCPU-minutes.", "Of these, the runs added for a study of the band edges with spin–orbit coupling (methods run: r²SCAN, r²SCAN+SOC) used 11 vCPU-minutes.", "A calculation may also rest on runs that weren't added for it."]}}